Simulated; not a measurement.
{"material": "Bi₂Te₂Se on HfNI", "family": "stacked monolayers of unlike semiconductors", "design": {"first": "HfNI", "second": "Bi2Te2Se"}, "what": "The band offsets of one monolayer on another. The barrier for an electron is the second sheet's conduction edge less the first's, and for a hole the first's valence edge less the second's. Where a sheet's two faces are of different elements, the one named last faces the other sheet. A polar sheet's free structure may be given either way up. No sheet's stability was tested. Structures are Cartesian, in Å.", "method": "The programs are VASP 6.6.1 (our patched build r9) and our DFT code, both without spin polarisation. Each free sheet is relaxed in r²SCAN+rVV10 in VASP, within its structure type, after a rough relaxation in PBEsol. Its band edges against the vacuum are from HSE06 in VASP, plus a shift by spin–orbit coupling. Its r²SCAN edges, which are given for comparison, are also VASP's, without the coupling. For HfNI, the spin–orbit shift is from r²SCAN in VASP. For Bi₂Te₂Se, the spin–orbit shift is the difference between HSE06's bands with and without the coupling, in our DFT code. That sheet's bands are then interpolated onto a finer k-mesh, with the help of r²SCAN's bands with the coupling, also from our DFT code. A slightly strained common cell gives the spacing, the binding and the dipole that joining makes, which is added to the offsets. The stack is relaxed in r²SCAN+rVV10 in VASP, with no dipole correction. Its binding and dipole are from single points in r²SCAN+rVV10 in our DFT code, with a dipole correction and without spin–orbit coupling. The common cell stands for a twisted or incommensurate stack, on which the spacing and binding depend. The sheets' mixing of states and screening of each other are left out, as are excitons, and an alloy is one ordered cell. The check against measurements used only VASP, with spin–orbit shifts from r²SCAN, so the steps in our DFT code are untested against measurement.", "check_against_measurements": {"summary": "No barrier for electrons was scored against a measurement in this family. Five between dichalcogenides of Mo, W or Pt were missed by 0.07 eV on average (Baranowski 2017, Li 2021, Catanzaro 2023, Zhao 2024, Zhang 2025). The one that was found for another sheet, from MoS₂ into BN, is converted from two measurements for holes that disagree (Xing 2020, Huberich 2026), and the calculation is 1.3 eV under their mean. The barrier for holes failed its check, mostly through doubtful measurements that it missed by up to 2.8 eV, as from WSe₂ into SnS₂ (Zribi 2019). It was 0.4 to 0.5 eV too small into BN from three dichalcogenides (Ulstrup 2019, Sushko 2020, Magorrian 2022), and 0.4 too large from MoSe₂ into PbI₂ (Xiao 2020). From WS₂ into GaS it is 0.97 eV, against 0.58 for stoichiometric GaS and 0.92 for a sulphur-poor film (Lu 2021). The least change below is a guess from those misses. No binding energy was checked.", "properties": {"barrier for electrons": {"bar": "unchecked", "least_change_taken_as_resolved": "0.6 eV"}}, "failed": {"barrier for holes": "an error in a change of 1.12 eV, against a bar of 0.35 and 1.07 for predicting no change, mostly through three doubtful measurements among nine"}}, "caution": "Some of these results are doubtful; see the notes after them.", "first": {"name": "HfNI", "formula": "HfNI", "structure_type": "like β-ZrNCl", "edges_against_the_facing_vacuum_eV": {"r2SCAN": {"valence": -5.295, "conduction": -4.023}, "HSE06": {"valence": -5.589, "conduction": -3.805}, "HSE06_with_spin_orbit_shift": {"valence": -5.179, "conduction": -3.813}}, "edges_in_this_cell's_zone": ["Γ", "K"], "gap_eV": 1.367, "least_direct_gap_eV": 2.448, "vacuum_rise_from_far_to_facing_side_eV": 0.0, "before_relaxing": {"symbols": ["I", "Hf", "N", "N", "Hf", "I"], "cell": [[3.62, 0.0, 0.0], [-1.81, 3.135012, 0.0], [0.0, 0.0, 21.151908]], "positions": [[1.81, 1.045004, 7.0], [0.0, 0.0, 9.275954], [-0.0, 2.090008, 9.725954], [0.0, 0.0, 11.425954], [-0.0, 2.090008, 11.875954], [1.81, 1.045004, 14.151908]]}, "relaxed": {"symbols": ["I", "Hf", "N", "N", "Hf", "I"], "cell": [[3.686929, 0.0, 0.0], [-1.843465, 3.192975, 0.0], [0.0, 0.0, 20.91939]], "positions": [[1.843465, 1.064325, 7.0], [0.0, -0.0, 9.194117], [0.0, 2.12865, 9.592948], [0.0, -0.0, 11.326442], [0.0, 2.12865, 11.725273], [1.843465, 1.064325, 13.91939]]}}, "second": {"name": "Bi2Te2Se", "formula": "Bi2Te2Se", "structure_type": "five planes, like Bi₂Te₃", "edges_against_the_facing_vacuum_eV": {"r2SCAN": {"valence": -5.644, "conduction": -4.463}, "HSE06": {"valence": -5.813, "conduction": -4.451}, "HSE06_with_spin_orbit_shift": {"valence": -5.609, "conduction": -5.103}}, "edges_in_this_cell's_zone": ["0.14 Å⁻¹ from Γ", "Γ"], "gap_eV": 0.506, "least_direct_gap_eV": 0.747, "vacuum_rise_from_far_to_facing_side_eV": 0.0, "before_relaxing": {"symbols": ["Te", "Bi", "Se", "Bi", "Te"], "cell": [[4.5, 0.0, 0.0], [-2.25, 3.897114, 0.0], [0.0, 0.0, 19.19308]], "positions": [[0.0, 0.0, 7.0], [0.0, 2.598076, 8.5], [2.25, 1.299038, 9.59654], [0.0, 0.0, 10.69308], [0.0, 2.598076, 12.19308]]}, "relaxed": {"symbols": ["Te", "Bi", "Se", "Bi", "Te"], "cell": [[4.287766, 0.0, 0.0], [-2.143883, 3.713314, 0.0], [0.0, 0.0, 21.246226]], "positions": [[0.0, 0.0, 7.0], [0.0, 2.475543, 8.760946], [2.143883, 1.237771, 10.623113], [-0.0, 0.0, 12.48528], [0.0, 2.475543, 14.246226]]}}, "alignment": "type II, with electrons in Bi₂Te₂Se and holes in HfNI, 0.17 eV apart", "barriers_from_first_into_second_eV": {"electron": -1.199, "hole": 0.339}, "stack": {"principal_strains": [[0.0036, 0.0036], [-0.0035, -0.0035]], "spacing_A": 3.752, "rigid_binding_meV_per_A2": 14.17, "rise_of_second_sheet_by_the_dipole_eV": 0.091, "before_relaxing": {"symbols": ["I", "Hf", "N", "N", "Hf", "I", "I", "Hf", "N", "N", "Hf", "I", "I", "Hf", "N", "N", "Hf", "I", "I", "Hf", "N", "N", "Hf", "I", "Te", "Bi", "Se", "Bi", "Te", "Te", "Bi", "Se", "Bi", "Te", "Te", "Bi", "Se", "Bi", "Te"], "cell": [[7.40029, 0.0, 0.0], [-3.700146, 6.40884, 0.0], [0.0, 0.0, 31.792616]], "positions": [[1.850073, 1.06814, 7.0], [0.0, 0.0, 9.194117], [0.0, 2.13628, 9.592948], [0.0, 0.0, 11.326442], [0.0, 2.13628, 11.725273], [1.850073, 1.06814, 13.91939], [0.0, 4.27256, 7.0], [-1.850073, 3.20442, 9.194117], [-1.850073, 5.3407, 9.592948], [-1.850073, 3.20442, 11.326442], [-1.850073, 5.3407, 11.725273], [0.0, 4.27256, 13.91939], [5.550218, 1.06814, 7.0], [3.700145, 0.0, 9.194117], [3.700145, 2.13628, 9.592948], [3.700145, 0.0, 11.326442], [3.700145, 2.13628, 11.725273], [5.550218, 1.06814, 13.91939], [3.700145, 4.27256, 7.0], [1.850072, 3.20442, 9.194117], [1.850072, 5.3407, 9.592948], [1.850072, 3.20442, 11.326442], [1.850072, 5.3407, 11.725273], [3.700145, 4.27256, 13.91939], [4.010145, 2.30628, 24.792616], [2.776763, 0.17, 23.03167], [1.543382, 2.30628, 21.169503], [4.010145, 2.30628, 19.307336], [2.776763, 0.17, 17.54639], [0.31, 4.44256, 24.792616], [-0.923382, 2.30628, 23.03167], [-2.156764, 4.44256, 21.169503], [0.31, 4.44256, 19.307336], [-0.923382, 2.30628, 17.54639], [0.31, 0.17, 24.792616], [2.776763, 4.44256, 23.03167], [5.243527, 0.17, 21.169503], [0.31, 0.17, 19.307336], [2.776763, 4.44256, 17.54639]]}, "relaxed": {"symbols": ["I", "Hf", "N", "N", "Hf", "I", "I", "Hf", "N", "N", "Hf", "I", "I", "Hf", "N", "N", "Hf", "I", "I", "Hf", "N", "N", "Hf", "I", "Te", "Bi", "Se", "Bi", "Te", "Te", "Bi", "Se", "Bi", "Te", "Te", "Bi", "Se", "Bi", "Te"], "cell": [[7.40029, 0.0, 0.0], [-3.700146, 6.40884, 0.0], [0.0, 0.0, 31.921122]], "positions": [[1.85014, 1.068093, 7.000049], [-7.9e-05, 0.000139, 9.191392], [0.000477, 2.136146, 9.588441], [-0.000458, 0.000298, 11.320181], [0.00027, 2.136036, 11.717332], [1.845134, 1.0728, 13.908419], [1.2e-05, 4.272555, 7.0], [-1.849607, 3.20433, 9.191577], [-1.850346, 5.340458, 9.588608], [-1.848344, 3.203617, 11.320822], [-1.850439, 5.340534, 11.716821], [0.001204, 4.273523, 13.919708], [5.550227, 1.068186, 7.000086], [3.700073, -0.000183, 9.191668], [3.700201, 2.136425, 9.588687], [3.699409, -0.000434, 11.321149], [3.700175, 2.1364, 11.716345], [5.547325, 1.06368, 13.913025], [3.700143, 4.272527, 7.000007], [1.849805, 3.204527, 9.191568], [1.849911, 5.340894, 9.588493], [1.849548, 3.205244, 11.320895], [1.850182, 5.340889, 11.717023], [3.707095, 4.271374, 13.901144], [4.010257, 2.306562, 24.920702], [2.776409, 0.170393, 23.154863], [1.544462, 2.305004, 21.292419], [4.010419, 2.30549, 19.432113], [2.781085, 0.16518, 17.661999], [0.310003, 4.442554, 24.921122], [-0.923502, 2.305853, 23.155577], [-2.15799, 4.442511, 21.292901], [0.309948, 4.44256, 19.430718], [-0.92055, 2.309372, 17.659671], [0.309779, 0.169866, 24.920374], [2.777359, 4.442545, 23.155403], [5.24377, 0.171897, 21.290896], [0.309377, 0.170565, 19.432473], [2.769286, 4.44419, 17.666713]]}}, "notes_on_the_results": {"warnings": ["Whatever its alignment is said to be, the junction has next to no gap, by HSE06's or r²SCAN's edges or at the k-points of the strained stack. Electrons can then cross between the sheets, which the stack's coarse k-mesh counts badly, so the dipole, the barriers and the type of alignment are unreliable."]}, "run_times": ["HSE06 bands of a free sheet in our DFT code, on 12×12 k-points (5 atoms): 20 s on 16 vCPUs (Intel Xeon).", "HSE06 bands of a free sheet with spin–orbit coupling in our DFT code, on 12×12 k-points (5 atoms): 940 s on 16 vCPUs (Intel Xeon).", "r²SCAN bands of a free sheet with spin–orbit coupling in our DFT code, on 24×24 k-points (5 atoms): 44 s on 16 vCPUs (AMD EPYC).", "single point in r²SCAN+rVV10, in our DFT code, 3 runs (15 to 39 atoms): 16 to 120 s each on 8 vCPUs (AMD EPYC, Intel Xeon)."]}